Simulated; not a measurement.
{"fragment": "Ti(CH3NCH2)(N(CH3)2)", "formula": "TiC4H11N2", "face": "Al₃Ti(110)", "about": "Part of a network of reactions for the thermal atomic layer deposition of Al3Ti on itself. The slab was cut from the crystal at rev-vdW-DF2's lattice (a = 3.833, c = 8.610 Å), and is 8.1 Å thick, with its lowest 57% of atoms held and Al outermost. In rev-vdW-DF2 it had the lowest surface energy of 23 endings of 9 low-index faces that aren't polar, each in its smallest cell, at chemical potentials midway between those of the film's equilibria with its two neighbouring solids. In rev-vdW-DF2's tests of this slab with Cl, CO and an adatom, a finer k-mesh than the energies' moved an energy of adsorption by up to 0.03 eV (1.9%), a wider cell (where the site was the same) by 0.007 eV (0.5%), and more held layers by 0.07 eV (4.5%), where the percentages are of those energies' mean size.", "method": "Plane-wave PAW DFT. rev-vdW-DF2 made the structures and vibrations, from starts that learned potentials proposed, and r²SCAN+rVV10, optB88-vdW and RPBE are single points on those structures. optB88-vdW is close kin to rev-vdW-DF2, so their agreement shows little, and RPBE has no dispersion, so it binds large fragments too weakly. A star marks what is adsorbed. Each fragment is alone in its cell on a clean face, where a film that grows is crowded and rough. Energies are electronic, with no zero-point energy unless they say so. The slab is Al66Ti18, with its lowest 48 atoms held, in a cell of 1.40 nm² by 25 Å, with a dipole correction. Its k-mesh is 2×2 shifted for structures and 3×3 shifted for energies, which are extrapolated from a Gaussian smearing of 0.2 eV. Each energy had a search for lower electronic states. rev-vdW-DF2's also tested for a magnet, and the other methods have spin only where it found one. Free molecules and solids were relaxed in rev-vdW-DF2 too, in cells and meshes of their own, and each method has one cutoff for them and the slab. Atoms count as bonded within 1.22 times the sum of their covalent radii plus 0.1 Å, and hollows of different stacking aren't told apart. Wavenumbers are with the slab held still, so by the reduced mass the stretch of a bond to one of its atoms is too low, by up to about half where that atom is much the lighter.", "search": "The learned potential PET-MAD relaxed 112 starts, which were made by docking it at random sites. It then tried 96 changes to the lowest. Another learned potential relaxed 144 more starts. DFT relaxed 5 of the proposed structures.", "known_errors": ["Against 9 binding energies of H, O and small molecules on Ru, Rh and Ir, derived from measurements, the mean absolute error was 0.33 eV (29% of the mean size) in rev-vdW-DF2, 0.49 (43%) in r²SCAN+rVV10, 0.33 (29%) in optB88-vdW and 0.29 (25%) in RPBE. In rev-vdW-DF2, all of them were too strong. RPBE's error is mostly that of NH₃ and two alkanes, which it binds too weakly or not at all. In rev-vdW-DF2, 7 differences between them of over 0.2 eV (0.61 on average) were 25% off, and 100% had the right sign. So rev-vdW-DF2 missed our pass mark (0.2 eV and 25%, with differences under 50% off and 85% right in sign). Trends between faces are barely tested. No measured case had a halogen, a precursor or a large ligand, or was on Mo or a compound.", "In all 26 whole reactions that were checked against tabulated enthalpies (of metal halides, carbonyls and RuO₄), all four methods put the way from the gaseous precursor to the film too far uphill, by a mean 1.6 to 1.9 eV a molecule (47% to 57% of the mean size). Their spread doesn't show this error, and how it's shared among the steps is unknown.", "A random 75 early fragments were searched again, about three times as hard and from another seed. In rev-vdW-DF2 that found a state over 0.1 eV lower (3% of a mean formation energy) in 6 of them, by at most 0.8 eV. The larger ones among them had had about 50 to 65 starts on PET-MAD, where later ones have 112."], "formation_energy_eV": {"reaction": "Ti(solid) + 4 CH4(g) + 2 NH3(g) → Ti(CH3NCH2)(N(CH3)2)* + 5.5 H2(g)", "rev-vdW-DF2": 1.62, "r²SCAN+rVV10": 1.82, "optB88-vdW": 1.45, "RPBE": 3.59, "range": "2.14 eV, 101% of their mean size (0.37 eV without RPBE)", "signs": "agree"}, "in_rev-vdW-DF2": {"bonded": "Ti to 4 Al and 1 Ti; C to 1 Al; N to 1 Al (×2)", "bonds_to_the_slab_Å": {"Ti1–Ti(s)": [2.59], "Ti1–Al(s)": [2.71, 2.82, 2.89, 2.98], "C2–Al(s)": [2.22], "N5–Al(s)": [1.97], "N14–Al(s)": [2.02]}, "own_bonds_Å": {"Ti1–C2": 2.23, "Ti1–N5": 2.06, "C2–N5": 1.46, "N5–C6": 1.46, "Ti1–N14": 2.1, "C10–N14": 1.48, "N14–C15": 1.47}, "bader_charge_e": -1.06, "bader_charges_e": {"Ti1": 1.08, "C2": -0.35, "N5": -1.37, "C6": 0.33, "C10": 0.27, "N14": -1.36, "C15": 0.3}, "work_function_eV": {"clean": 4.3, "with_it": 3.49}, "d_band_centre_of_the_bonded_atoms_when_clean_eV": 1.23, "moment_of_the_cell_μB": 0.48, "largest_move_of_a_slab_atom_Å": 0.17, "poses_and_their_eV_above_it_on_the_structures_mesh": [["Ti to 4 Al and 1 Ti; C to 1 Al; N to 1 Al (×2)", 0.0], ["Ti to 4 Al and 1 Ti; N to 1 Al (×2)", 0.19], ["Ti to 5 Al; C to 1 Al; N to 1 Al (×2)", 0.34], ["Ti to 4 Al and 1 Ti; C to 1 Al; N to 1 Al", 0.37]], "structure_Å": "Ti1 0.00 0.00 1.25; C2 0.28 -2.05 2.08; H3 0.40 -3.15 2.06; H4 0.75 -1.68 3.02; N5 -1.11 -1.60 1.93; C6 -1.98 -1.64 3.10; H7 -1.51 -1.14 3.97; H8 -2.93 -1.14 2.87; H9 -2.20 -2.68 3.39; C10 2.22 1.10 2.70; H11 1.98 0.72 3.71; H12 2.66 0.29 2.10; H13 3.00 1.88 2.82; N14 1.02 1.66 2.05; C15 0.39 2.65 2.94; H16 0.06 2.19 3.89; H17 1.10 3.46 3.18; H18 -0.49 3.10 2.46; Ti(s) -0.20 0.07 -1.34; Al(s) 1.21 2.30 0.14; Al(s) -1.66 -2.07 0.10; Al(s) -1.58 2.19 -0.02; Al(s) 1.22 -2.12 0.07"}, "doubts": ["Some of these results are doubtful; see the notes after them."], "notes_on_the_results": {"doubts": ["It has a moment in r²SCAN+rVV10 that differs from rev-vdW-DF2's by over 2 μB, so that energy may include the slab's own magnetism.", "It had the program's warning on its electronic state: unconfirmed state."]}, "run_times": ["a search for a fragment's poses with the learned potential PET-MAD (102 atoms): 737 s on 16 vCPUs (AMD EPYC).", "relaxations with a learned potential, and not DFT (102 atoms): 41 s on one shared H100.", "rev-vdW-DF2 relaxation of a slab, 6 runs (84 to 102 atoms): 22 to 1,219 s each on 16 vCPUs (AMD EPYC, Intel Xeon).", "rev-vdW-DF2 single point on a slab, with a search for lower electronic states, 2 runs (84 atoms): 16 to 228 s each on 16 vCPUs (AMD EPYC).", "r²SCAN+rVV10 single point on a slab, with a search for lower electronic states (84 atoms): 87 s on 16 vCPUs (AMD EPYC).", "optB88-vdW single point on a slab, with a search for lower electronic states (84 atoms): 23 s on 16 vCPUs (AMD EPYC).", "RPBE single point on a slab, with a search for lower electronic states (84 atoms): 21 s on 16 vCPUs (AMD EPYC).", "rev-vdW-DF2 single point on a slab, with a search for lower electronic states (102 atoms): 332 s on 32 vCPUs (Intel Xeon).", "rev-vdW-DF2 force constants of an adsorbate by finite differences in the DFT code, 3 runs (102 atoms): 609 to 1,545 s each on 16 vCPUs (AMD EPYC, Intel Xeon).", "r²SCAN+rVV10 single point on a slab, with a search for lower electronic states (102 atoms): 501 s on 32 vCPUs (AMD EPYC).", "optB88-vdW single point on a slab, with a search for lower electronic states (102 atoms): 443 s on 32 vCPUs (Intel Xeon).", "RPBE single point on a slab, with a search for lower electronic states (102 atoms): 214 s on 32 vCPUs (Intel Xeon)."]}